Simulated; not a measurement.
{"formula": "C15H15BF4N2", "space_group": "P2_1", "property": "effective masses", "method": {"name": "r²SCAN+rVV10 without spin–orbit coupling or phonons, as the bare bands' conductivity masses, averaged over each edge's carriers at 300 K", "program": "The DFT code and BoltzTraP2 26.3.1"}, "notes": ["A carrier's mass is the harmonic mean over directions.", "The distance to the next band is the least at one k-point, among the states within 0.1 eV of the edge.", "Values are capped at 50 mₑ. A heavier mass is only rough, and the interpolation's noise can make it far too light.", "Coordinates of k are in the reciprocal axes of the conventional cell.", "The remaining notes are on the crystal's structure and ground state.", "In a crystal of molecules, the gap in r²SCAN+rVV10 was typically 35 to 45% narrower than by G₀W₀ in our tests."], "caution": "Some of these results are doubtful; see the notes after them.", "structure": {"cell": {"a": 6.195, "b": 11.294, "c": 9.631, "beta": 103.85}, "sites": [["C", "2a", 0.017, 0, 0.3548], ["C", "2a", 0.0618, 0.0463, 0.6058], ["C", "2a", 0.0779, 0.3671, 0.8538], ["C", "2a", 0.1385, 0.6105, 0.4307], ["C", "2a", 0.1446, 0.9894, 0.4969], ["C", "2a", 0.1776, 0.5637, 0.6792], ["C", "2a", 0.1854, 0.033, 0.1526], ["C", "2a", 0.1796, 0.0364, 0.7519], ["C", "2a", 0.2553, 0.6195, 0.571], ["C", "2a", 0.2485, 0.3073, 0.3859], ["C", "2a", 0.3298, 0.3598, 0.2797], ["C", "2a", 0.3513, 0.9248, 0.5393], ["C", "2a", 0.373, 0.9753, 0.7905], ["C", "2a", 0.3762, 0.3134, 0.5269], ["C", "2a", 0.4655, 0.9198, 0.6855], ["H", "2a", 0.0027, 0.3221, 0.9301], ["H", "2a", 0.0567, 0.0967, 0.1069], ["H", "2a", 0.0895, 0.2623, 0.3614], ["H", "2a", 0.1371, 0.3036, 0.7867], ["H", "2a", 0.1084, 0.0787, 0.8318], ["H", "2a", 0.2007, 0.6509, 0.3456], ["H", "2a", 0.2161, 0.4216, 0.9097], ["H", "2a", 0.2351, 0.8919, 0.2905], ["H", "2a", 0.2421, 0.9857, 0.0699], ["H", "2a", 0.2365, 0.3557, 0.1692], ["H", "2a", 0.2708, 0.5724, 0.7891], ["H", "2a", 0.3251, 0.0768, 0.2239], ["H", "2a", 0.3238, 0.2703, 0.6141], ["H", "2a", 0.4089, 0.6691, 0.5991], ["H", "2a", 0.4612, 0.9683, 0.9015], ["B", "2a", 0.3443, 0.7168, 0.025], ["N", "2a", 0.0947, 0.9435, 0.2379], ["N", "2a", 0.4316, 0.8701, 0.4374], ["F", "2a", 0.1827, 0.7698, 0.9148], ["F", "2a", 0.2451, 0.6213, 0.0799], ["F", "2a", 0.4212, 0.7995, 0.1346], ["F", "2a", 0.4783, 0.1774, 0.0294]], "relaxed_in": "r²SCAN+rVV10", "starting_structure": "a measured one from the Crystallography Open Database"}, "values": {"electron_mass_mₑ": 6.5, "electron_masses_by_direction_mₑ": {"along b": 4.0, "along a": 4.6, "normal to the ab plane": "over 50"}, "electron_density_of_states_mass_mₑ": 7.2, "effective_density_of_conduction_states_at_300_K_per_cm3": 4.9e+20, "conduction_bottom_at": "zone-boundary point k = (0.5, 0, −0.5)", "distance_to_the_next_conduction_band_eV": 0.0, "hole_mass_mₑ": 5.5, "hole_masses_by_direction_mₑ": {"along a": 2.3, "along b": 11, "normal to the ab plane": 41}, "hole_density_of_states_mass_mₑ": 5.1, "effective_density_of_valence_states_at_300_K_per_cm3": 2.9e+20, "valence_top_at": "Γ", "distance_to_the_next_valence_band_eV": 0.0}, "ground_state": {"method": "r²SCAN+rVV10", "program": "dft", "energy_above_hull_meV_per_atom": 155, "magnetic_order": "none"}, "notes_on_the_results": {"notes": ["Electrons, whose edge lies at the zone-boundary point k = (0.5, 0, −0.5): 4.03 mₑ along b, 4.64 along a and over 660 normal to the ab plane, with a harmonic mean of 6.45. Their density-of-states mass, with all bands and valleys, is 7.24 mₑ. At the edge's own wavevector, the next band lies 0.13 eV higher. Among the states within 0.1 eV of the edge, that vertical distance falls to zero.", "HSE06 puts the conduction bottom at zone-boundary point k = (0.5, 0, 0), so the electrons' masses may differ from these.", "The remaining notes are on the crystal's structure and ground state.", "Its volume ends 6% smaller than in the measured structure from which it began. The calculation leaves out thermal and zero-point expansion."], "on_the_method": {"known_error": "We have no test on crystals of molecules or on bands as narrow as its electrons' and holes', whose masses depend strongly on the functional, and whose real carriers often hop as small polarons."}}, "run_times": {"this_property": ["r²SCAN+rVV10 single point with band energies, 6 runs (74 atoms, 20 k-points): from 17 s (bands at 1 k-point) to 5.4 min (bands at 320 k-points) on 16 vCPUs, summing to 13 min.", "BoltzTraP2, band interpolation and Boltzmann transport (74 atoms, 8 bands, 307 irreducible k-points): 3 s on 4 vCPUs (Intel Xeon).", "Together these used 3.4 vCPU-hours."]}}